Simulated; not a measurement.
{"formula": "La4Sb3As", "space_group": "Cmmm", "property": "Bader charges", "method": {"name": "r²SCAN+rVV10, with Bader's analysis of the density", "program": "our DFT code", "known_error": "In our tests on over 100 crystals, our DFT code's and VASP's mean charges of an element differed by 0.01 e in the median, and by about 0.3 e at most, in perchlorates, where our DFT code's match a calculation with all the electrons."}, "notes": ["A Bader charge is not an oxidation state: in a salt it's usually smaller, and in an alloy it also counts how the atoms share the space.", "Our own script averages the atoms' charges, and gives any maximum of the density on a bond between two like atoms of a non-metal or metalloid to those atoms.", "Electrons between the atoms, as in an electride, count as an atom's unless the density has a maximum there.", "The values leave out spin–orbit coupling."], "caution": "The crystal's structure or ground state is in some doubt; see the notes after the results.", "structure": {"cell": {"a": 9.124, "b": 12.891, "c": 4.552}, "sites": [["La", "4g", 0.2402, 0, 0], ["La", "4j", 0, 0.2449, 0.5], ["Sb", "2c", 0.5, 0, 0.5], ["Sb", "4e", 0.25, 0.25, 0], ["As", "2d", 0, 0, 0.5]], "relaxed_in": "r²SCAN+rVV10", "starting_structure": "a calculated one from the Alexandria database"}, "values": {"mean_charges_e": {"La": 1.62, "Sb": -1.59, "As": -1.71}, "mean_basin_volumes_Å3": {"La": 24.2, "Sb": 44.2, "As": 38.6}}, "ground_state": {"method": "r²SCAN+rVV10", "program": "our DFT code", "energy_above_hull_meV_per_atom": 20, "magnetic_order": "none"}, "notes_on_the_results": {"notes": ["The remaining notes are on the crystal's structure and ground state.", "The ground state's bands, in r²SCAN+rVV10, touch or overlap only slightly, and that functional can close a real gap."]}, "run_times": {"this_property": ["Our DFT code, r²SCAN+rVV10 single point with Bader charges (8 atoms, 336 k-points): 15 s on 16 vCPUs (AMD EPYC)."]}}